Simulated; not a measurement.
{"material": "amorphous Zr₀.₈Er₀.₂O₁.₉ on monolayer MoS₂", "family": "amorphous insulators on monolayer channels", "design": {"channel": "MoS2", "host": "Zr", "guest": "Er", "share": 0.2, "nitrogen": 0}, "what": "one cell of amorphous Zr₀.₈Er₀.₂O₁.₉", "formula": "Er6Zr24O57", "method": "Quenched from the melt with the learned potential PET-MAD, which also gave the vibrations, and relaxed with its cell in r²SCAN (our DFT code). The gap with vibrations is from one snapshot, so its difference from the gap at rest is noisy. A gap is at Γ. It passes over one filled level for every 20 anions, and up to as many empty ones that are spread over fewer than ten atoms. The optical permittivity is from r²SCAN in VASP.", "check_against_measurements": {"summary": "This method failed its check, against 20 barriers for holes by photoemission on MoS₂ and WS₂ of one or more layers. A change of insulator was 1.31 eV off (root mean square), where 0.5 was allowed and predicting no change gives 1.28. The values were 1.0 eV off, and the worst, one each of TiO₂ and ZnO, 2.5 eV. Three changes of channel on silica were 0.95 eV off, against 0.57. Six conduction edges by internal photoemission were from 0.4 eV too low to 1.4 eV too high. These figures are from before hydrogen was tethered to the anions in the melt. The channel's gap, which the barrier for electrons subtracts, is unchecked, as are the density, the permittivity and the bonds.", "properties": {}}, "known_limit": "Where our DFT code holds a lanthanide's 4f shell in the core, it uses pslibrary's PAW files with an added f projector. That projector was set by agreement with VASP, so a repeat in VASP isn't wholly independent.", "caveats": ["The learned potential treated Er as Y. DFT has Er with its 4f shell in the core, so the edges leave out any 4f levels.", "By our own rule, a cell is partly crystallised if its cations' strongest Bragg peak is over half a perfect crystal's. Glassy ones have 0.15 to 0.4 of it, and some lie between.", "The hybrid's gaps of these glasses can miss those of real films by about 2 eV either way. Silica's is 9.9 eV against a measured 8.9 (Afanas'ev and Stesmans, 2000)."], "quench_ps": 14.4, "partly_crystallised": false, "density_g_cm3": 6.046, "optical_permittivity_zz": 4.489, "gap_ev": {"r2scan": 4.315, "hse06": 5.387, "dielectric_dependent_pbe0": 5.895, "dielectric_dependent_pbe0_with_vibrations": 5.578}, "cations": {"Er": {"anions_around": 7.333, "median_bond_angstrom": 2.297}, "Zr": {"anions_around": 6.458, "median_bond_angstrom": 2.129}}, "largest_force_left_ev_angstrom": 0.036, "structure_from_learned_potential": {"lattice_angstrom": [[10.52, 0.0, 0.0], [0.0, 10.52, 0.0], [0.0, 0.0, 10.52]], "sites_fractional": [["O", 0.8704, 0.131, 0.5662], ["Er", 0.3093, 0.3494, 0.4792], ["O", 0.2004, 0.8685, 0.4125], ["O", 0.2435, 0.5657, 0.9034], ["Zr", 0.0138, 0.1939, 0.438], ["O", 0.6334, 0.9333, 0.0846], ["O", 0.9396, 0.0683, 0.3078], ["O", 0.5883, 0.6963, 0.484], ["Zr", 0.6312, 0.4594, 0.9596], ["O", 0.3563, 0.7151, 0.2675], ["Zr", 0.2195, 0.6616, 0.4097], ["Zr", 0.8874, 0.6775, 0.111], ["O", 0.3787, 0.8145, 0.0284], ["O", 0.8774, 0.8433, 0.2101], ["Zr", 0.9729, 0.4172, 0.9339], ["Zr", 0.0541, 0.902, 0.2833], ["O", 0.0316, 0.5694, 0.0561], ["Er", 0.9837, 0.4906, 0.5631], ["O", 0.4722, 0.5746, 0.0323], ["O", 0.1473, 0.256, 0.311], ["O", 0.1536, 0.0446, 0.8708], ["O", 0.3587, 0.1432, 0.4178], ["Er", 0.3109, 0.0169, 0.0233], ["O", 0.7332, 0.6232, 0.9912], ["O", 0.4871, 0.3608, 0.8899], ["Zr", 0.4647, 0.184, 0.2471], ["Zr", 0.4989, 0.8474, 0.3239], ["O", 0.9179, 0.3489, 0.3842], ["O", 0.6453, 0.461, 0.3744], ["O", 0.1385, 0.7907, 0.9459], ["O", 0.9375, 0.8403, 0.4493], ["Zr", 0.7702, 0.0165, 0.2125], ["Zr", 0.2973, 0.0024, 0.5174], ["O", 0.9827, 0.5531, 0.789], ["Zr", 0.2359, 0.6814, 0.0772], ["O", 0.0098, 0.8276, 0.7363], ["O", 0.837, 0.056, 0.0337], ["Zr", 0.9977, 0.9489, 0.9429], ["O", 0.4565, 0.8969, 0.5127], ["O", 0.1047, 0.0526, 0.5695], ["O", 0.2613, 0.4953, 0.1568], ["O", 0.3652, 0.5487, 0.455], ["O", 0.9968, 0.2698, 0.8049], ["Zr", 0.9103, 0.9405, 0.615], ["O", 0.4857, 0.0658, 0.9072], ["O", 0.6171, 0.8373, 0.8479], ["O", 0.1413, 0.6373, 0.5904], ["O", 0.6109, 0.6126, 0.7409], ["Zr", 0.5591, 0.7534, 0.025], ["O", 0.7428, 0.8491, 0.6341], ["Zr", 0.5357, 0.7773, 0.6612], ["Zr", 0.1733, 0.6984, 0.7721], ["O", 0.1071, 0.724, 0.2258], ["O", 0.3489, 0.7647, 0.7157], ["O", 0.3311, 0.0979, 0.6795], ["O", 0.8765, 0.803, 0.9548], ["O", 0.1161, 0.3069, 0.5745], ["O", 0.6517, 0.1595, 0.7701], ["Er", 0.817, 0.6956, 0.7784], ["Zr", 0.7621, 0.3686, 0.2657], ["O", 0.4785, 0.3299, 0.6124], ["O", 0.276, 0.2914, 0.8174], ["Zr", 0.1512, 0.1758, 0.7347], ["Zr", 0.6782, 0.0109, 0.9072], ["Er", 0.4808, 0.5369, 0.2581], ["Zr", 0.3107, 0.3944, 0.9864], ["O", 0.4174, 0.9917, 0.2285], ["Zr", 0.4618, 0.2139, 0.7664], ["O", 0.1094, 0.9753, 0.115], ["O", 0.3655, 0.2186, 0.0885], ["O", 0.6221, 0.3976, 0.1318], ["Zr", 0.0821, 0.4041, 0.2141], ["O", 0.4193, 0.3487, 0.3092], ["Zr", 0.8209, 0.232, 0.7272], ["O", 0.1271, 0.3359, 0.0246], ["O", 0.6804, 0.9126, 0.355], ["O", 0.8672, 0.0298, 0.7989], ["O", 0.7975, 0.3803, 0.6206], ["Er", 0.623, 0.4849, 0.5735], ["Zr", 0.7755, 0.7325, 0.4079], ["O", 0.1087, 0.5105, 0.378], ["O", 0.7854, 0.3686, 0.8872], ["O", 0.6021, 0.7176, 0.2141], ["O", 0.6697, 0.1832, 0.2597], ["O", 0.8253, 0.6215, 0.5565], ["O", 0.9017, 0.3788, 0.1263], ["O", 0.8347, 0.5958, 0.2765]]}, "structure_after_r2scan": {"lattice_angstrom": [[10.223, -0.018, -0.161], [-0.018, 10.673, 0.293], [-0.161, 0.293, 10.342]], "sites_fractional": [["O", 0.8584, 0.1353, 0.5515], ["Er", 0.3272, 0.3133, 0.4854], ["O", 0.2365, 0.8558, 0.4172], ["O", 0.2437, 0.5705, 0.9059], ["Zr", 0.0176, 0.1928, 0.4363], ["O", 0.653, 0.9283, 0.0786], ["O", 0.9523, 0.0678, 0.3055], ["O", 0.5699, 0.7012, 0.4989], ["Zr", 0.6189, 0.4907, 0.9389], ["O", 0.3634, 0.7079, 0.2578], ["Zr", 0.2281, 0.646, 0.4108], ["Zr", 0.9125, 0.6972, 0.0837], ["O", 0.3275, 0.8288, 0.0153], ["O", 0.9105, 0.8726, 0.1615], ["Zr", 0.9437, 0.423, 0.9386], ["Zr", 0.0705, 0.9043, 0.2894], ["O", 0.0415, 0.5552, 0.0724], ["Er", 0.9861, 0.4824, 0.5703], ["O", 0.4857, 0.6095, 0.0291], ["O", 0.159, 0.2703, 0.3212], ["O", 0.1622, 0.0094, 0.8638], ["O", 0.3509, 0.1123, 0.4155], ["Er", 0.3067, 0.0407, 0.0196], ["O", 0.8004, 0.5869, 0.9615], ["O", 0.471, 0.372, 0.8948], ["Zr", 0.4659, 0.163, 0.2654], ["Zr", 0.4948, 0.8416, 0.3518], ["O", 0.9184, 0.3491, 0.3759], ["O", 0.6717, 0.5018, 0.3717], ["O", 0.0777, 0.7687, 0.9644], ["O", 0.9331, 0.8401, 0.4348], ["Zr", 0.7787, 0.0175, 0.2015], ["Zr", 0.2982, 0.976, 0.5593], ["O", 0.991, 0.557, 0.7829], ["Zr", 0.2275, 0.671, 0.0808], ["O", 0.0019, 0.8121, 0.7086], ["O", 0.8343, 0.0729, 0.0091], ["Zr", 0.9961, 0.9577, 0.9597], ["O", 0.4868, 0.9229, 0.5329], ["O", 0.099, 0.0395, 0.5646], ["O", 0.2767, 0.4855, 0.1641], ["O", 0.3711, 0.5199, 0.4462], ["O", 0.9938, 0.2949, 0.8], ["Zr", 0.9008, 0.9453, 0.5968], ["O", 0.4897, 0.059, 0.9146], ["O", 0.5707, 0.8231, 0.8668], ["O", 0.1598, 0.6208, 0.5971], ["O", 0.6137, 0.6061, 0.7494], ["Zr", 0.5138, 0.7927, 0.0565], ["O", 0.7288, 0.87, 0.6714], ["Zr", 0.5322, 0.7846, 0.6754], ["Zr", 0.1565, 0.6973, 0.7677], ["O", 0.112, 0.729, 0.2304], ["O", 0.3251, 0.8095, 0.6936], ["O", 0.3216, 0.1344, 0.6642], ["O", 0.8377, 0.8358, 0.9217], ["O", 0.1188, 0.2981, 0.5784], ["O", 0.6515, 0.1362, 0.7581], ["Er", 0.8264, 0.6921, 0.7661], ["Zr", 0.7402, 0.3589, 0.2679], ["O", 0.4889, 0.334, 0.6284], ["O", 0.2681, 0.2356, 0.8675], ["Zr", 0.1278, 0.1636, 0.7442], ["Zr", 0.6885, 0.9831, 0.8904], ["Er", 0.4853, 0.5313, 0.2533], ["Zr", 0.2916, 0.3816, 0.9976], ["O", 0.4412, 0.9704, 0.2082], ["Zr", 0.4625, 0.2144, 0.7858], ["O", 0.1247, 0.9943, 0.1208], ["O", 0.3633, 0.2229, 0.1116], ["O", 0.6206, 0.4252, 0.1253], ["Zr", 0.0613, 0.4106, 0.2247], ["O", 0.4844, 0.3278, 0.3401], ["Zr", 0.8142, 0.234, 0.7233], ["O", 0.1061, 0.3355, 0.0337], ["O", 0.6906, 0.9053, 0.3493], ["O", 0.9286, 0.0557, 0.7763], ["O", 0.7938, 0.3809, 0.6054], ["Er", 0.615, 0.4924, 0.5705], ["Zr", 0.7681, 0.7113, 0.3855], ["O", 0.0934, 0.5189, 0.3829], ["O", 0.7577, 0.3622, 0.8729], ["O", 0.6028, 0.7208, 0.2371], ["O", 0.6741, 0.1737, 0.2508], ["O", 0.8246, 0.6253, 0.5582], ["O", 0.8812, 0.3701, 0.1318], ["O", 0.8593, 0.6235, 0.2531]]}, "run_times": ["r²SCAN and HSE06 on the channel in our DFT code, 2 runs (3 to 12 atoms): 8 to 30 s each on 16 vCPUs (AMD EPYC, Intel Xeon).", "melt, quench and vibrations of the glass with PET-MAD, 6 runs (87 atoms): 1,726 to 1,826 s each on 4 vCPUs (AMD EPYC).", "r²SCAN relaxation of the glass in our DFT code, 6 runs (87 atoms): 86 to 186 s each on 16 vCPUs (AMD EPYC).", "levels of the glass in our DFT code, once with HSE06 and twice with dielectric-dependent PBE0, 6 runs (87 atoms): 162 to 444 s each on 16 vCPUs (AMD EPYC, Intel Xeon).", "melt and quench of the film with PET-MAD, 16 runs (128 atoms): 2,053 to 2,733 s each on 4 vCPUs (AMD EPYC).", "relaxation of the sheet on the film with PET-MAD and D3, 16 runs (164 atoms): 289 to 742 s each on 4 vCPUs (AMD EPYC, Intel Xeon).", "r²SCAN+rVV10 relaxation of the stack in our DFT code, 16 runs (164 atoms): 76 to 183 s each on 16 vCPUs (AMD EPYC, Intel Xeon)."]}